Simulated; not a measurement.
{"formula": "ZnC2O4", "space_group": "P2_1/c", "property": "band gap", "method": {"name": "HSE06, without phonons or spin–orbit coupling, but for the values that name the coupling", "program": "dft"}, "notes": ["Coordinates of k are in the reciprocal axes of the conventional cell."], "values": {"band_gap_eV": 5.18, "gap_type": "direct", "valence_top_at": "zone-boundary point k = (0, 0.5, 0.5)", "conduction_bottom_at": "zone-boundary point k = (0, 0.5, 0.5)", "least_direct_gap_eV": 5.18, "band_gap_with_spin_orbit_eV": 5.17}, "structure": {"cell": {"a": 5.331, "b": 5.118, "c": 6.133, "beta": 119.69}, "sites": [["Zn", "2a", 0, 0, 0], ["C", "4e", 0.4554, 0.1182, 0.9101], ["O", "4e", 0.2014, 0.2029, 0.8223], ["O", "4e", 0.3575, 0.7099, 0.6352]], "relaxed_in": "r²SCAN", "starting_structure": "a calculated one from the Materials Project"}, "ground_state": {"method": "r²SCAN", "program": "dft", "energy_above_hull_meV_per_atom": 81, "band_gap_eV": 3.73, "magnetic_order": "none"}, "notes_on_the_results": {"notes": ["The gap with spin–orbit coupling is HSE06's, less the 0.01 eV that the coupling takes from the gap in r²SCAN on this structure."], "on_the_method": {"known_error": "In our tests on crystals other than halides to which it gave 4 to 6 eV, HSE06 missed 14 measured band gaps by 0.4 eV on average, nearly always too narrow, and 28 edges of absorption by as much, either way."}}, "run_times": {"this_property": ["HSE06 single point with band energies (14 atoms, 36 k-points, bands at 1 k-point): 22 s on 16 vCPUs (AMD EPYC).", "r²SCAN+SOC single point with band energies (14 atoms, 72 k-points, with a search for the band edges): 2.3 min on 16 vCPUs (Intel Xeon).", "Together these used 42 vCPU-minutes.", "Of these, the runs added for a study of the band edges with spin–orbit coupling used 37 vCPU-minutes."]}}